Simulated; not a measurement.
{"formula": "YMnTe3", "space_group": "P2_1/m", "property": "lattice thermal conductivity", "of": {"temperature_K": 600}, "method": {"name": "the phonons' Boltzmann equation with three-phonon, four-phonon and isotope scattering but none by electrons or spins, and wave-like tunnelling between branches, on forces from r²SCAN+rVV10", "program": "The DFT code, phono3py 4.13 and FourPhonon 1.3, with our own scripts for the force constants", "known_error": "In our tests near 300 K, some in PBEsol, crystals that were too anharmonic for this method or had imaginary modes came out at 0.3 to 4 times the measured value."}, "notes": ["The crystal is taken as perfectly ordered, and any mixing of its elements on one kind of site, as in a solid solution, would usually lower the conductivity, and greatly if their masses differ widely.", "The forces are those of the ferromagnetic state that was calculated, at 0 K. Heat that the spins carry is left out, and so is their scattering of phonons. That scattering would lower the lattice's part, above all where the spins are disordered. In r²SCAN+rVV10 the crystal has no gap, or one of under 0.1 eV. Heat that electrons carry, which is most of a good metal's, is left out, and so is their scattering of phonons. In our test, InAs, InSb and black phosphorus, whose calculated gaps are under 0.1 eV, came within 13% of their measured conductivities. Cu, TiC and θ-TaN came within 15% of the lattice's part in published calculations that have that scattering, but W was 4 times as high. Al was about 2 to 3.5 times as high as published even without it. TiN, HfN, TaC and NbC, which were checked for their high values, were 4 to 9 times as high as published lattice parts.", "An element's sites are numbered in the order in which the structure lists them.", "The supercells' electrons are smeared by 0.2 eV, which weakens any anomaly that comes from the Fermi surface.", "Wavevectors q are in the reciprocal axes of the conventional cell.", "The values leave out spin–orbit coupling.", "The remaining notes are on the crystal's structure and ground state.", "r²SCAN+rVV10 can give a metal moments that are too large, or that the real one lacks, and can choose the wrong order."], "caution": "Some of these results are doubtful; see the notes after them.", "values": {"conductivity_W_per_m_K": null}, "structure": {"cell": {"a": 7.858, "b": 4.198, "c": 8.562, "beta": 94.03}, "sites": [["Y", "2e", 0.1231, 0.25, 0.2852], ["Mn", "2e", 0.6466, 0.25, 0.1626], ["Te", "2e", 0.1214, 0.25, 0.9012], ["Te", "2e", 0.5982, 0.25, 0.8352], ["Te", "2e", 0.7764, 0.25, 0.4635]], "relaxed_in": "r²SCAN+rVV10", "starting_structure": "a calculated one from the Alexandria database"}, "ground_state": {"method": "r²SCAN+rVV10", "program": "dft", "energy_above_hull_meV_per_atom": 76, "magnetic_order": "ferromagnetic"}, "notes_on_the_results": {"notes": ["The conductivity isn't settled, since in displacements as large as thermal motion's at 600 K the cubic forces are 31.3% of the harmonic ones, and we trust force constants of the lattice at rest only up to 30%. Its phonons' widths are on average 6.8% of their frequencies. The fitted force constants give no imaginary phonon.", "The solution itself came to 0.77 W/(m K), as a mean over directions. That and the figures below may be far off, and count as no values. In our tests, crystals that were too anharmonic mostly came out at 0.4 to 0.9 times their measured conductivities, but CuI at 4 times. The force constants were fitted to the forces in 142 randomly displaced supercells, without the long-range forces of Born charges, which need a gap.", "By direction, the solution came to 0.54 W/(m K) along a, 0.95 along b and 0.82 along c.", "The heat capacity is 1.46 MJ/(m³ K). In displacements as large as classical thermal motion's, the cubic forces are 31% of the harmonic ones. The strongest bonds set that figure, which says little of a loosely held atom. Over all the modes, most of which carry little heat, the phonons' widths are on average 6.8% of their frequencies, and would be 4.5% without four-phonon scattering. Four-phonon collisions make 11% of the scattering of those that carry the heat.", "Half of the heat is carried by phonons below 35 cm⁻¹, and nine tenths below 87, in a spectrum that reaches 205 and whose widest gap runs from 167 to 194. Half is carried by free paths of over 9.1 nm, in modes that hold 0.98% of the heat capacity. Half is carried by phonons that are faster than 1.8 km/s, and half by those that live longer than 4.6 ps. These medians follow whichever modes still carry the heat, so more scattering can raise them.", "By frequency, in steps of 20 cm⁻¹ from zero, the shares of the heat are 19, 37, 21, 11, 6 and 4%, with 2% above 120. By branch, counted from the lowest at each wavevector, the first 6 carry 19, 23, 31, 4, 3 and 2%, and the other 24 together 17%.", "These are the 8 modes with the largest shares of the heat on this mesh of 945 wavevectors, each with its number of equivalent wavevectors, its frequency, speed and lifetime, and their joint share: branch 3 at q = (0, 1/15, 0), ×2, 20 cm⁻¹, 3.7 km/s, 27 ps, 3.6%; branch 3 at q = (1/9, 0, 0), ×2, 15 cm⁻¹, 3.2 km/s, 42 ps, 3.5%; branch 3 at q = (0, 1/15, 1/7), ×4, 30 cm⁻¹, 3.7 km/s, 12 ps, 2.8%; branch 3 at q = (0, 0, 1/7), ×2, 23 cm⁻¹, 4.0 km/s, 14 ps, 2.4%; branch 1 at q = (1/9, 1/15, 0), ×4, 13 cm⁻¹, 1.8 km/s, 36 ps, 1.9%; branch 1 at q = (1/9, 0, 0), ×2, 9 cm⁻¹, 1.8 km/s, 58 ps, 1.6%; branch 1 at q = (0, 0, 1/7), ×2, 10 cm⁻¹, 1.8 km/s, 43 ps, 1.5%; branch 2 at q = (1/9, 1/15, 0), ×4, 14 cm⁻¹, 1.9 km/s, 25 ps, 1.4%. The modes nearest Γ also stand for the longer waves that the mesh misses, so their shares, and those of the lowest frequencies, depend on the mesh.", "It would be 11% higher without four-phonon scattering, the same with one isotope of each element, and the same by relaxation times, which treat every collision as resisting the flow. Tunnelling between modes gives 21% of it, or 0.16 W/(m K), which is left out of the shares of the heat above. Our own correction for the longest sound waves, which phono3py's mesh samples poorly, gives 10% of the conductivity. In grains of 100 nm, whose walls scatter every phonon, it is 0.66 W/(m K), or 86% as much. That includes 0.16 W/(m K) of tunnelling, which was calculated again with the walls' scattering added to the modes' widths. Of the heat in those grains, tunnelling aside, half is carried below 42 cm⁻¹ and nine tenths below 92, and the lowest three branches carry 68%. With tunnelling, the conductivity within such a grain is 0.44 W/(m K) along a, 0.83 along b and 0.71 along c. Tunnelling isn't calculated again for the mean values without four-phonon scattering and with one isotope of each element, but is held at 0.16 W/(m K).", "By the fitted force constants, the lowest optical mode at Γ is 60 cm⁻¹, with 75% of its kinetic energy on Te (40% on Te3 and 26% on Te2), 14% on Y and 11% on Mn; and the lowest mode of the waves that double the cell, at q = (1/2, 0, 0), is 30 cm⁻¹, moving the atoms mostly along c, with 76% of its kinetic energy on Te (36% on Te1 and 27% on Te3) and 16% on Y. Under 40 cm⁻¹ the fit can be off by tens of cm⁻¹, and can hide a weak instability. A mode can be low because its atoms are heavy, so these shares needn't show which atom is held most loosely.", "At 600 K its phonons are strongly damped. Heat then also shifts their frequencies, which is left out, and can change the value by a third or more.", "A separate calculation of its harmonic spectrum, by frozen waves, found no imaginary mode at its own wavevectors."]}, "run_times": {"this_property": ["Drawing of randomly displaced supercells: 1 s on 4 vCPUs (Intel Xeon).", "r²SCAN+rVV10 single point, 146 runs (spin-polarised): from 18 s (40 atoms, 12 k-points) to 2.9 min (50 atoms, 24 k-points) on 16 vCPUs, summing to 2.6 h.", "phono3py and FourPhonon, phonon Boltzmann transport with three-phonon scattering and randomly sampled four-phonon processes, after a fit of force constants to given forces (10 atoms, 945 three-phonon q-points): 4.3 min on 16 vCPUs (Intel Xeon).", "Together these used 42 vCPU-hours."]}}